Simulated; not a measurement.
{"step": "CO* → C* + O*", "face": "Ti₅Si₃(0001)", "about": "Part of a network of reactions for the thermal atomic layer deposition of Ti5Si3 on itself. The slab was cut from the crystal at rev-vdW-DF2's lattice (a = 7.444, c = 5.105 Å), and is 7.7 Å thick, with its lowest 53% of atoms held and Si and Ti outermost. In rev-vdW-DF2 it had the lowest surface energy of 13 endings of 3 low-index faces that aren't polar, each in its smallest cell, at chemical potentials midway between those of the film's equilibria with its two neighbouring solids. It's a magnet in rev-vdW-DF2, with up to 0.3 μB on an atom, and the learned potentials that proposed its structures take no spin. In rev-vdW-DF2's tests of this slab with Cl, CO and an adatom, a finer k-mesh than the energies' moved an energy of adsorption by up to 0.005 eV (0.2%), and more held layers by 0.08 eV (3.8%), where the percentages are of those energies' mean size. The moments lie in the slab's held underside, and the calculated crystal has none. They vary by a few μB a cell with the method and the k-mesh, at little cost in energy. r²SCAN+rVV10 would make the clean slab a stronger magnet, and 10 meV an atom lower than without spin, but that state isn't used.", "method": "Plane-wave PAW DFT in our DFT code. rev-vdW-DF2 made the structures and vibrations, from starts that learned potentials proposed, and r²SCAN+rVV10, optB88-vdW and RPBE are single points on those structures. optB88-vdW is close kin to rev-vdW-DF2, so their agreement shows little, and RPBE has no dispersion, so it binds large fragments too weakly. A star marks what is adsorbed. Each fragment is alone in its cell on a clean face, where a film that grows is crowded and rough. Energies are electronic, with no zero-point energy unless they say so. The slab is Ti54Si36, with its lowest 48 atoms held, in a cell of 1.44 nm² by 22.5 Å, with a dipole correction. Its k-mesh is 2×2 shifted for structures and 3×3 shifted for energies, which are extrapolated from a Gaussian smearing of 0.2 eV. Each energy had a search for lower electronic states. rev-vdW-DF2's also tested for a magnet, and the other methods have spin only where it found one. Wavenumbers are with the slab held still, so by the reduced mass the stretch of a bond to one of its atoms is too low, by up to about half where that atom is much the lighter. Reactants and products are each at their lowest found, and apart, from runs that aren't among those timed here. Free molecules and solids were relaxed in rev-vdW-DF2 too, in cells and meshes of their own, and each method has one cutoff for them and the slab. Atoms count as bonded within 1.22 times the sum of their covalent radii plus 0.1 Å, and hollows of different stacking aren't told apart.", "search": "The learned potential PET-MAD began 18 scans and 40 guesses with the bonds half made, and refined the lowest, which it also tried at 24 other places. Another learned potential climbed from 32 copies of the lowest tops. DFT tried 2 of the lowest paths, and a lower one may exist. Moves between sites and conformers are taken to be faster than the step. One calculator jumped between all these structures, which is the likely cause of any warning on its trajectory's energy.", "known_errors": ["Against 15 barriers of small molecules on Ru, Rh, Ir and NiAl, derived from measurements (three are those of functionals that match molecular beams, one of them RPBE), the mean absolute error was 0.41 eV (46% of the mean size) in rev-vdW-DF2, 0.50 (55%) in r²SCAN+rVV10, 0.35 (39%) in optB88-vdW and 0.16 (18%) in RPBE. On average rev-vdW-DF2 put the 7 from the gas 0.56 eV (77%) too low, the 5 splittings on the surface 0.29 eV (31%) too low and the 3 recombinations 0.28 eV (22%) too high. In rev-vdW-DF2, 29 differences between them of over 0.2 eV (0.87 on average) were 58% off, and 86% had the right sign. So rev-vdW-DF2 missed our pass mark (0.2 eV and 25%, with differences under 50% off and 85% right in sign). RPBE met it. Trends between faces are barely tested. No measured case had a halogen, a precursor or a large ligand, or was on Mo or a silicide.", "A random 162 steps were searched again on PET-MAD alone, about three times as hard and from another seed. In rev-vdW-DF2 its top was over 0.1 eV lower (about 14% of a typical barrier) in 24, and that much higher in 11. Only 10 of the lower ones were converged saddles that lead to the products, and those were at most 0.5 eV lower.", "As a test of the program alone, VASP made r²SCAN+rVV10 single points on the same structures for 1099 steps of smaller fragments without spin. Its barriers differed from our DFT code's by a mean 0.004 eV (0.6% of their mean size), and by at most 0.03."], "outcome": "The top is a saddle that was converged on DFT's forces, with a negative curvature along its mode. DFT relaxations from its two sides gave the structures before and after it. Those could stop at 0.05 eV/Å, so either may be a shelf and no true minimum.", "top_above_the_reactants_eV": {"rev-vdW-DF2": 0.95, "r²SCAN+rVV10": 0.98, "optB88-vdW": 0.91, "RPBE": 1.06, "range": "0.15 eV, 15% of their mean size (0.07 eV without RPBE)"}, "top_above_the_free_molecule_eV": {"rev-vdW-DF2": -1.67, "r²SCAN+rVV10": -1.77, "optB88-vdW": -1.62, "RPBE": -0.74, "range": "1.03 eV, 71% of their mean size (0.15 eV without RPBE)", "signs": "agree"}, "reaction_energy_eV": {"rev-vdW-DF2": -5.06, "r²SCAN+rVV10": -5.23, "optB88-vdW": -5.14, "RPBE": -4.29, "range": "0.94 eV, 19% of their mean size (0.17 eV without RPBE)", "signs": "agree"}, "rates": {"about": "By transition-state theory, at kT/h over the highest in free energy of the top and the two sides, with no tunnelling, diffusion or count of equivalent paths. Where two fragments meet, a constant is per site, and is to be multiplied by both coverages. The adsorbate's atoms vibrate harmonically on a rigid slab, with imaginary modes and those under 50 cm⁻¹ raised to that, which understates the entropy of what is loosely bound.", "°C": [200, 300, 400], "forward": {"rev-vdW-DF2_zero_point_change_to_the_top_eV": -0.07, "rev-vdW-DF2_prefactor_over_the_top_at_300_°C_per_s": "8.8e+12", "log10_rate_constant_per_s": {"rev-vdW-DF2": [3.5, 5.2, 6.4], "r²SCAN+rVV10": [3.2, 5.0, 6.2], "optB88-vdW": [3.9, 5.6, 6.7], "RPBE": [2.4, 4.3, 5.6], "range": [1.5, 1.3, 1.1], "range_without_RPBE": [0.7, 0.6, 0.5]}}, "backward": {"rev-vdW-DF2_zero_point_change_to_the_top_eV": -0.06, "rev-vdW-DF2_prefactor_over_the_top_at_300_°C_per_s": "2.0e+13", "log10_rate_constant_per_s": {"rev-vdW-DF2": [-50.1, -39.0, -31.2], "r²SCAN+rVV10": [-52.3, -40.8, -32.7], "optB88-vdW": [-50.5, -39.3, -31.4], "RPBE": [-43.1, -33.2, -26.2], "range": [9.2, 7.6, 6.5], "range_without_RPBE": [2.2, 1.8, 1.5]}}, "from_the_gas": {"about": "Of an ideal gas that is trapped at every collision, and then either leaves or takes this step, on 15 sites a nm².", "collisions_per_site_and_s_at_10_Pa": [15000.0, 14000.0, 13000.0], "log10_chance_per_collision": {"rev-vdW-DF2": [0.0, 0.0, 0.0], "r²SCAN+rVV10": [0.0, 0.0, 0.0], "optB88-vdW": [0.0, 0.0, 0.0], "RPBE": [0.0, 0.0, 0.0], "range": [0.0, 0.0, 0.0], "range_without_RPBE": [0.0, 0.0, 0.0]}}}, "in_rev-vdW-DF2": {"apart": {"CO*": "C to 3 Ti; O to 2 Ti", "C*": "C to 6 Ti", "O*": "O to 6 Ti"}, "along_the_path": {"before": {"eV_against_the_top_on_the_structures_mesh": -0.42, "parting_C1–O2_Å": 1.4, "bonded": "C to 1 Si and 2 Ti; O to 3 Ti"}, "top": {"eV_against_the_top_on_the_structures_mesh": 0.0, "parting_C1–O2_Å": 1.89, "bonded": "C to 1 Si and 2 Ti; O to 3 Ti"}, "after": {"eV_against_the_top_on_the_structures_mesh": -0.19, "parting_C1–O2_Å": 2.38, "bonded": "C to 1 Si and 2 Ti; O to 3 Ti"}}, "at_the_top": {"bonds_to_the_slab_Å": {"C1–Si(s)": [1.93], "C1–Ti(s)": [2.04, 2.05], "O2–Ti(s)": [1.85, 2.08, 2.09]}, "bader_charge_e": -2.25, "bader_charges_e": {"C1": -1.17, "O2": -1.08}, "work_function_eV": {"clean": 4.54, "with_it": 4.79}, "d_band_centre_of_the_bonded_atoms_when_clean_eV": 0.95, "moment_of_the_cell_μB": {"clean": 2.07, "with_it": 0.22}, "largest_move_of_a_slab_atom_Å": 0.25, "wavenumbers_cm-1": "208i 199 299 388 439 507", "structure_Å": "C1 0.00 0.00 1.16; O2 0.01 -1.86 0.82; Ti(s) -1.52 -0.70 0.00; Ti(s) 1.53 -0.70 -0.01; Si(s) 0.01 1.35 -0.22; Ti(s) 0.00 -3.38 -0.23"}}, "notes": ["No barrier was sought between the gas and its adsorbed state."], "doubts": ["Some of these results are doubtful; see the notes after them."], "notes_on_the_results": {"doubts": ["CO* has no spin in r²SCAN+rVV10, which would make the slab a stronger magnet. Its energy includes rev-vdW-DF2's change with spin less the clean slab's, of -0.01 eV.", "CO* had the program's warning on its electronic state: unconfirmed state.", "C* has no spin in r²SCAN+rVV10, which would make the slab a stronger magnet. Its energy includes rev-vdW-DF2's change with spin less the clean slab's, of 0.00 eV.", "C* had the program's warning on its electronic state: unconfirmed state.", "C* has an atom of C sunk below the slab's outer ones, and lies 2.29 eV in rev-vdW-DF2 under its lowest pose without that. Sites under a face weren't sought, so another face's or fragment's may have been missed.", "O* has no spin in r²SCAN+rVV10, which would make the slab a stronger magnet. Its energy includes rev-vdW-DF2's change with spin less the clean slab's, of -0.02 eV.", "O* had the program's warning on its electronic state: unconfirmed state.", "O* has an atom of O sunk below the slab's outer ones, and lies 0.24 eV in rev-vdW-DF2 under its lowest pose without that. Sites under a face weren't sought, so another face's or fragment's may have been missed.", "The top has no spin in r²SCAN+rVV10, which would make the slab a stronger magnet. Its energy includes rev-vdW-DF2's change with spin less the clean slab's, of -0.02 eV.", "The top had the program's warning on its electronic state: unconfirmed state."]}, "run_times": ["a search for a fragment's poses with the learned potential PET-MAD (92 atoms): 214 s on 16 vCPUs (AMD EPYC).", "a search for a step's saddles with the learned potential PET-MAD (92 atoms): 1,742 s on 16 vCPUs (Intel Xeon).", "rev-vdW-DF2 search for a saddle and its ends in our DFT code, with the learned potential PET-MAD choosing the steps (92 atoms): 1,630 s on 16 vCPUs (AMD EPYC).", "rev-vdW-DF2 relaxation of a slab in our DFT code (90 atoms): 360 s on 16 vCPUs (AMD EPYC).", "rev-vdW-DF2 single point on a slab in our DFT code, with a search for lower electronic states, 5 runs (90 to 92 atoms): 65 to 2,087 s each on 16 vCPUs (AMD EPYC, Intel Xeon).", "r²SCAN+rVV10 single point on a slab in our DFT code, with a search for lower electronic states, 2 runs (90 to 92 atoms): 187 to 368 s each on 16 vCPUs (AMD EPYC, Intel Xeon).", "optB88-vdW single point on a slab in our DFT code, with a search for lower electronic states, 2 runs (90 to 92 atoms): 1,603 to 2,149 s each on 16 vCPUs (Intel Xeon).", "RPBE single point on a slab in our DFT code, with a search for lower electronic states, 2 runs (90 to 92 atoms): 799 to 1,948 s each on 16 vCPUs (AMD EPYC, Intel Xeon).", "searches for saddles and their ends with a learned potential, and not DFT (92 atoms): 16 s on one shared H100.", "rev-vdW-DF2 force constants of an adsorbate by finite differences in our DFT code (92 atoms): 1,539 s on 16 vCPUs (Intel Xeon)."]}